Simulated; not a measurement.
{"formula": "Ca2BiO2(AsO4)", "space_group": "Cmc2_1", "property": "spin–orbit splittings at the band edges", "method": {"name": "r²SCAN with spin–orbit coupling", "program": "dft", "known_error": "In our tests on 11 semiconductors with no atom heavier than tellurium, r²SCAN's split-off energies were typically 5% under the measured ones (in Carrier and Wei, arXiv:cond-mat/0403409), while its gaps are usually too narrow, and its spin splittings have had only one test against measurement (Sakano et al., arXiv:1205.3005)."}, "notes": ["The bands, and so the gap, were made self-consistent with spin–orbit coupling, with no atom moved.", "Coordinates of k are in the reciprocal axes of the conventional cell.", "The remaining notes are on the crystal's structure and ground state.", "With spin–orbit coupling a gap in r²SCAN is usually too narrow, so it needn't be nearer the real one than the gap without."], "structure": {"cell": {"a": 8.872, "b": 11.927, "c": 5.553}, "sites": [["Ca", "8b", 0.1973, 0.1061, 0], ["Bi", "4a", 0, 0.4099, 0.0096], ["As", "4a", 0, 0.1821, 0.4561], ["O", "4a", 0, 0.0522, 0.3276], ["O", "4a", 0, 0.1823, 0.7599], ["O", "8b", 0.1523, 0.4977, 0.7498], ["O", "8b", 0.1566, 0.2447, 0.344]], "relaxed_in": "r²SCAN", "starting_structure": "a measured one from the Crystallography Open Database"}, "values": {"r²SCAN_gap_without_the_coupling_eV": 3.8, "r²SCAN_gap_with_the_coupling_eV": 3.45, "valence_top_at": "zone-boundary point k = (0, 1, 0)", "conduction_bottom_at": "near k = (0.6, 0.02, 0)", "valence_spin_splitting_meV": 0, "valence_spin_splitting_coefficient_α_eV_Å": "under 0.05", "conduction_spin_splitting_meV": 79}, "ground_state": {"method": "r²SCAN", "program": "dft", "energy_above_hull_meV_per_atom": 0, "magnetic_order": "none"}, "notes_on_the_results": {"notes": ["Without the coupling, neither edge is a threefold level that lies clear of the other bands, so no split-off energy is given.", "Spins at the valence edge: the band's two branches lie within 1 meV of each other. Near the zone-boundary point k = (0, 1, 0) they have no splitting that is linear in k, or one with a coefficient under 0.05 eV Å.", "Spins at the conduction edge: the band's two branches lie 79 meV apart, with their spins along [0 1 0]. The edge is a valley away from the k-points at which time reversal makes them meet, so it has no linear coefficient. Of such points the band comes nearest to the edge at the zone-boundary point k = (0.5, 0.5, 0), 36 meV higher, near which its branches part by 2αk, with α of 0.22 eV Å along [0 1 0], 0.06 along [0 0 1], and next to nothing at right angles to both.", "The remaining notes are on the crystal's structure and ground state.", "Without spin–orbit coupling, a wide gap in r²SCAN of an oxide of Bi is typically within about 10% of the measured edge of absorption."]}, "run_times": {"this_property": ["r²SCAN+SOC single point with band energies (20 atoms, 36 k-points, with a search for the band edges over many further k-points): 82 s on 16 vCPUs (AMD EPYC)."]}}